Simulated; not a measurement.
{"formula": "C11H7Co2N3O7", "space_group": "P-1", "property": "magnetic ordering temperature, exchange couplings and magnons", "method": {"name": "r²SCAN+rVV10 fit to collinear orders' energies, with a classical Monte Carlo", "program": "The DFT code and UppASD 6.0.2", "known_error": "On insulators in our tests, it came within a quarter of the measured ordering temperature for 8 of 17, and was mostly too high."}, "notes": ["These values belong to the calculated collinear order, which may well not be the real one, and another order would have others.", "The couplings are from the energies of collinear orders, with the relaxed crystal held. 18 runs were made, in cells of up to 120 atoms. The k-meshes have 12 to 18 points.", "The model leaves out anisotropy, which can hold a collinear order against a small gain.", "The Curie–Weiss temperature is much rougher than an ordering temperature, and can have the wrong sign where couplings compete.", "A coupling's neighbours are the number of such pairs that an atom of its first site has, on average.", "With the same couplings, quantum spins S would have mean-field and Curie–Weiss temperatures (S + 1)/S times as large as these classical ones.", "An element's sites are numbered as they come in the structure.", "The remaining notes are on the crystal's structure and ground state.", "Without a U, the gap in r²SCAN+rVV10 of a compound with moments on an open d shell can be several times too narrow.", "r²SCAN+rVV10 can choose the wrong magnetic order, or give one to a crystal that really has none."], "caution": "Some of these results are doubtful; see the notes after them.", "structure": {"cell": {"a": 7.652, "b": 9.275, "c": 9.639, "alpha": 64.76, "beta": 88.07, "gamma": 73.77}, "sites": [["Co", "1a", 0, 0, 0], ["Co", "1f", 0.5, 0, 0.5], ["Co", "2i", 0.223, 0.2815, 0.1583], ["C", "2i", 0.1593, 0.537, 0.8292], ["C", "2i", 0.1789, 0.7512, 0.5665], ["C", "2i", 0.1971, 0.5845, 0.6647], ["C", "2i", 0.2126, 0.969, 0.3067], ["C", "2i", 0.218, 0.7961, 0.4141], ["C", "2i", 0.2365, 0.0024, 0.7444], ["C", "2i", 0.2504, 0.4639, 0.6088], ["C", "2i", 0.264, 0.676, 0.3587], ["C", "2i", 0.2763, 0.5109, 0.4536], ["C", "2i", 0.3125, 0.3864, 0.3884], ["C", "2i", 0.3911, 0.8131, 0.9499], ["O", "2i", -0.0066, 0.7579, 0.1322], ["O", "2i", 0.0538, 0.644, 0.8649], ["O", "2i", 0.1796, 0.0223, 0.1636], ["O", "2i", 0.2457, 0.0633, 0.3619], ["O", "2i", 0.2393, 0.388, 0.9255], ["O", "2i", 0.2457, 0.4399, 0.2496], ["O", "2i", 0.4004, 0.24, 0.475], ["N", "2i", 0.2274, 0.9301, 0.8974], ["N", "2i", 0.3939, 0.9344, 0.7046], ["N", "2i", 0.4947, 0.8128, 0.8372], ["H", "2i", 0.1118, 0.2617, 0.903], ["H", "2i", 0.0923, 0.6542, 0.1574], ["H", "2i", 0.1369, 0.8439, 0.6103], ["H", "2i", 0.13, 0.1052, 0.6625], ["H", "2i", 0.2665, 0.3339, 0.6845], ["H", "2i", 0.2931, 0.7131, 0.2403], ["H", "2i", 0.438, 0.7291, 0.0686]], "relaxed_in": "r²SCAN+rVV10", "starting_structure": "a measured one from the Crystallography Open Database"}, "values": {"curie_temperature_K": null, "mean_field_temperature_K": null, "curie_weiss_temperature_K": -13, "model_keeps_the_order": false, "magnon_bandwidth_meV": null, "mean_spins_with_what_they_induce_μB": {"Co1": 3.0, "Co2": 3.0, "Co3": 3.0}, "chief_couplings": [{"pair": "Co2–Co3", "distance_Å": 3.49, "neighbours": 2, "spins": "parallel", "J_meV": -0.38}, {"pair": "Co1–Co3", "distance_Å": 4.26, "neighbours": 2, "spins": "opposed", "J_meV": -1.02}, {"pair": "Co1–Co3", "distance_Å": 5.9, "neighbours": 2, "spins": "opposed", "J_meV": 0.09}, {"pair": "Co1–Co3", "distance_Å": 6.21, "neighbours": 2, "spins": "opposed", "J_meV": -1.24}, {"pair": "Co3–Co3", "distance_Å": 4.45, "neighbours": 1, "spins": "parallel", "J_meV": -0.08}, {"pair": "Co1–Co2", "distance_Å": 6.05, "neighbours": 2, "spins": "opposed", "J_meV": -0.75}, {"pair": "Co1–Co2", "distance_Å": 6.25, "neighbours": 2, "spins": "opposed", "J_meV": 0.1}]}, "ground_state": {"method": "r²SCAN+rVV10", "program": "dft", "energy_above_hull_meV_per_atom": 179, "magnetic_order": "ferrimagnetic", "kind_of_order_is_decided_in_this_method": false}, "notes_on_the_results": {"notes": ["They are fitted to E = −Σ J e·e over pairs of unit vectors, so a positive J favours parallel spins. There are 7 couplings, out to 6.3 Å, which take in those of longer bonds. The fit misses the energies by 0.02 meV per spin, where those energies span 3.0 meV per spin. One of the orders lies 0.15 meV per spin below the calculated order.", "All of one atom's couplings add up to: Co1 +5.64, Co2 +0.55, Co3 +1.72 meV. In such a sum each counts as positive where it favours this order. In the model, parallel spins lie 2.8 meV per spin above this order, with the structure held.", "Cooled in UppASD, the model ends in a spiral or canted state, 0.13 meV per spin below this order. That gain is 9.7% of the cooled state's energy. In that state the Co3–Co3 pairs at 4.45 Å that are parallel in this order have a mean cosine of −1.00, and the Co1–Co3 pairs at 5.90 Å that are opposed in this order have a mean cosine of +1.00.", "In a classical Monte Carlo (UppASD) the cooled state orders at 4.8 K, against 13 K in mean field. Since that state isn't the collinear order that was calculated, neither of its temperatures is given as a value. In a ferrimagnet the Curie–Weiss temperature describes only the susceptibility far above the transition, and says little about the transition itself.", "The remaining notes are on the crystal's structure and ground state.", "The crystal's relaxation moved far from the starting structure.", "The magnetic order is undecided, since the lowest states are too close to rank with confidence."]}, "run_times": {"this_property": ["r²SCAN+rVV10 single point, 18 runs (spin-polarised): from 28 s (60 atoms, 18 k-points) to 90 s (120 atoms, 12 k-points) on 16 vCPUs (AMD EPYC), summing to 14 min.", "UppASD, classical Heisenberg Monte Carlo temperature scan with the model's ground state (4 spins and 13 couplings per cell, supercells of some thousands of spins): 33 s on 16 vCPUs (AMD EPYC).", "Together these used 3.8 vCPU-hours."]}}